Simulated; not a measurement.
{"material": "amorphous B₀.₈Si₀.₂O₀.₃₆N₀.₈₃ on GaN", "family": "amorphous insulators on GaN and silicon carbide", "design": {"channel": "GaN", "host": "B", "guest": "Si", "share": 0.2, "nitrogen": 0.7}, "method": "Our DFT code. PAW at 500 eV. The learned potential PET-MAD quenches ten periodic stacks of the insulator and the channel, and six cells of the glass alone, and r²SCAN then relaxes them, the stacks for up to about eight steps. The stacks line up the two sides' potentials. The glass's edges are medians over its cells, from PBE0 with 1/ε∞ of exact exchange, in a snapshot of PET-MAD's zero-point and 300 K vibrations, and the channel's from HSE06 with spin–orbit coupling. By our own rule, each edge of the glass lies beyond a tail of a few levels. VASP's r²SCAN gives ε∞, the channel's lattice and its spin–orbit shift.", "check_against_measurements": {"summary": "Barriers for holes were compared with 18 photoemission values from three groups, mostly of simple oxides on GaN. A change of insulator within one group's values was 0.63 eV off, against 1.03 eV for predicting no change, but among the metal oxides alone it was hardly better than predicting no change. Barriers for electrons failed the same check (1.6 eV off, no better than no change), and oxynitrides, the interface's own dipole and the other properties are unchecked.", "properties": {"barrier for holes": {"bar": "missed, with an error in a change of 0.63 eV, where 0.5 was allowed and predicting no change gives 1.03", "least_change_taken_as_resolved": "0.65 eV"}}, "failed": {"barrier for electrons": "an error in a change of 1.63 eV, against a bar of 0.50 and 1.60 for predicting no change"}}, "known_limit": "Against 12 measured cases on GaN and SiC, ten of this method's conduction edges were within about 0.8 eV, as often high as low. MgO's was about 3 eV too low, and that of an oxide of Al and Ti 1.5 eV too high. So a change in the barrier for electrons between insulators was no better than predicting none.", "no_result": "Only 3 of the 6 cells of the glass could be calculated.", "run_times": ["r²SCAN and HSE06 on the channel's crystal in our DFT code (4 atoms): 11 s on 16 vCPUs (Intel Xeon).", "melt, quench and vibrations of the glass with PET-MAD, 6 runs (142 atoms): 3,942 to 4,062 s each on 4 vCPUs (AMD EPYC).", "r²SCAN relaxation of the glass in our DFT code, with no result, 3 runs: 413 to 814 s each on 16 vCPUs (Intel Xeon).", "r²SCAN relaxation of the glass in our DFT code, 3 runs (142 atoms): 198 to 355 s each on 16 vCPUs (Intel Xeon).", "levels of the glass in our DFT code, once with HSE06 and twice with dielectric-dependent PBE0, 3 runs (142 atoms): 236 to 330 s each on 16 vCPUs (Intel Xeon).", "melt and quench of the insulator on the channel with PET-MAD, 10 runs (328 atoms): 661 to 1,863 s each on 16 vCPUs (AMD EPYC, Intel Xeon).", "r²SCAN relaxation of the stack in our DFT code, 10 runs (418 atoms): 486 to 1,044 s each on 16 vCPUs (Intel Xeon)."]}